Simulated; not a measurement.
{"formula": "Li3PS4", "space_group": "Pmn2_1", "property": "effective masses", "method": {"name": "r²SCAN without spin–orbit coupling or phonons, as the bare bands' conductivity masses, averaged over each edge's carriers at 300 K", "program": "The DFT code and BoltzTraP2 26.3.1", "known_error": "In our tests against HSE06 with spin–orbit coupling, r²SCAN's mean masses were 8% off for the electrons of 12 semiconductors and 13% off for the holes of nine, which were mostly too light."}, "notes": ["A carrier's mass is the harmonic mean over directions.", "The distance to the next band is the least at one k-point, among the states within 0.1 eV of the edge.", "Coordinates of k are in the reciprocal axes of the conventional cell.", "The remaining notes are on the crystal's structure and ground state.", "The gap in r²SCAN is typically 20 to 30% too narrow, by our tests."], "values": {"electron_mass_mₑ": 1.0, "electron_masses_by_direction_mₑ": {"along a": 0.54, "along b": 1.2, "along c": 3.9}, "electron_density_of_states_mass_mₑ": 2.2, "effective_density_of_conduction_states_at_300_K_per_cm3": 8.4e+19, "conduction_bottom_at": "near k = (0, 0.5, 0.17)", "distance_to_the_next_conduction_band_eV": 0.03, "hole_mass_mₑ": 1.8, "hole_masses_by_direction_mₑ": {"along a": 1.4, "along b": 1.8, "along c": 2.6}, "hole_density_of_states_mass_mₑ": 1.8, "effective_density_of_valence_states_at_300_K_per_cm3": 6e+19, "valence_top_at": "zone-boundary point k = (0, 0.5, 0)", "distance_to_the_next_valence_band_eV": 0.18}, "structure": {"cell": {"a": 7.732, "b": 6.578, "c": 6.188}, "sites": [["Li", "2a", 0, 0.1467, 0], ["Li", "4b", 0.2435, 0.3162, 0.4904], ["P", "2a", 0, 0.8181, 0.4898], ["S", "2a", 0, 0.1117, 0.6001], ["S", "2a", 0, 0.8096, 0.1583], ["S", "4b", 0.2177, 0.6727, 0.5993]], "relaxed_in": "r²SCAN", "starting_structure": "a calculated one from the Materials Cloud three-dimensional crystals database, as copied in the data set Massive Atomic Diversity"}, "ground_state": {"method": "r²SCAN", "program": "dft", "energy_above_hull_meV_per_atom": 0, "magnetic_order": "none"}, "notes_on_the_results": {"notes": ["The conduction band comes within 0.02 eV of its bottom at the zone-boundary point k = (0, 0.5, 0) too."]}, "run_times": {"this_property": ["r²SCAN single point with band energies, 6 runs (16 atoms, 36 k-points): from 5 s (bands at 39 k-points) to 20 s (bands at 320 k-points) on 16 vCPUs (AMD EPYC), summing to 84 s.", "r²SCAN single point with band energies (16 atoms, 36 k-points, bands at 1 k-point): 6 s on 4 vCPUs (AMD EPYC).", "BoltzTraP2, band interpolation and Boltzmann transport (16 atoms, 8 bands, 614 irreducible k-points): 14 s on 4 vCPUs (Intel Xeon).", "Together these used 24 vCPU-minutes."]}}